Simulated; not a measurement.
{"formula": "CaGa2O4", "space_group": "Pna2_1", "property": "point defect", "of": {"defect": "Si on Ga's site", "site": ["Ga", "4a", 0.094, 0.6853, 0.6717]}, "method": {"name": "HSE06 supercell at one k-point, with the atoms held where r²SCAN left them after a search in PBEsol, and corrected for its size", "program": "VASP 6.6.1, with our DFT code for the band gap and the permittivities, and pydefect 0.10.1 for the correction", "known_error": "Twenty donors' levels were 0.13 eV from measured ones on average, but the eight deeper than 0.1 eV were 0.3 off and the worst 1.2."}, "notes": ["Only the nearest neighbours are listed, so longer bonds may be left out.", "The remaining notes are on the crystal's structure and ground state.", "The gap in r²SCAN is typically 20 to 30% too narrow, by our tests."], "caution": "Some of these results are doubtful; see the notes after them.", "values": {"host_band_gap_eV": 4.87, "stable_charges": [1, 0], "further_charges_may_be_stable": true, "transition_levels": [{"charges": "+1/0", "above_valence_band_eV": 4.83, "below_conduction_band_eV": 0.04, "kind": "shallow donor"}]}, "structure": {"cell": {"a": 10.329, "b": 7.727, "c": 9.133}, "sites": [["Ca", "4a", 0.1144, 0.0027, 0], ["Ca", "4a", 0.1796, 0.4933, 0.0482], ["Ga", "4a", 0.094, 0.6853, 0.6717], ["Ga", "4a", 0.1166, 0.2838, 0.6729], ["Ga", "4a", 0.129, 0.6917, 0.3448], ["Ga", "4a", 0.1517, 0.2399, 0.3458], ["O", "4a", 0.0314, 0.4764, 0.6081], ["O", "4a", 0.0423, 0.2404, 0.8529], ["O", "4a", 0.047, 0.1729, 0.1944], ["O", "4a", 0.0921, 0.1338, 0.5157], ["O", "4a", 0.1798, 0.6578, 0.8443], ["O", "4a", 0.1974, 0.4706, 0.3193], ["O", "4a", 0.2058, 0.7455, 0.5223], ["O", "4a", 0.2037, 0.7946, 0.1789]], "relaxed_in": "r²SCAN", "starting_structure": "a measured one from the Crystallography Open Database"}, "ground_state": {"method": "r²SCAN", "program": "our DFT code", "energy_above_hull_meV_per_atom": 0, "magnetic_order": "none"}, "notes_on_the_results": {"notes": ["Charges from +1 to −1 were calculated, in a supercell of 112 atoms whose images lie 12.0 Å apart. There, at one mean-value k-point, away from Γ, VASP relaxed 13 defect structures with PBEsol, and then, with r²SCAN, the best at each charge that the defect held. A relaxation stops, often at its first step in the second functional, once it is predicted to gain under 4 meV more in the first or 8 meV in the second, and that gain is counted. One that runs out of steps may have up to 50 meV left. The size correction (after Kumagai and Oba) uses a static permittivity of 10.7 to 12.6 by axis. Of three sites it is on the one that is lowest at a charge of +1, by 0.27 and 0.31 eV in PBEsol. Its other charges were started only there, and on another site its levels may differ. Of the four sites that Ga has, only three were calculated.", "VASP then ran HSE06 on two of the defect's structures and on the perfect cell, with the atoms held. Those are the states that were stable in r²SCAN or might become so, and the hybrid hasn't tested any other charge. The valence-band top is the perfect cell's highest level, moved by r²SCAN's step from its k-point to the true top, and the gap of 4.9 eV is HSE06's by our DFT code.", "The study in r²SCAN has these doubts. At a charge of −1, but for the move of the conduction-band bottom to HSE06's, electrons are bound hardly more deeply than in the perfect crystal, if at all, and may lie on the host. So that charge isn't counted. Whether a charge more negative than +1 is stable isn't known, since that turns on an energy that this method can't give. The hybrid ran only on its structures, so a level beside a charge of −1 isn't settled here either.", "As the Fermi level rises through the gap, the defect's charge goes from +1 to 0. (+1/0) is shallow: no deeper state of its electron was found, and a hydrogen-like model with a calculated band mass of 0.37 free-electron masses binds it by roughly 0.038 eV. No negative state was found to be stable in the gap (though the crossing (+1/−1) lies only 0.16 eV inside the conduction band).", "Counting from the valence-band top, the study from r²SCAN's energies, in the same gap, has (+1/−1) at 4.82 eV. Not all of that study's levels are settled.", "At a charge of +1, it has 4 O at 1.64 Å, where Ga had 4 O at 1.82 to 1.85 Å.", "At a charge of −1 the extra electrons spread widely from each of the search's usual starting structures that settled in PBEsol, whose conduction band lies too low. So four distorted starting structures were relaxed again at a k-point where that band lies 0.73 eV higher. The lowest structure that kept those electrons localised was relaxed in r²SCAN at the usual k-point, and kept them there too.", "A shallow level's depth isn't the hybrid's own, since the model takes its mass and permittivity from the study in r²SCAN. HSE06 often makes so wide a gap too narrow, by a few tenths of an eV or, in the widest, by over 2 eV, so levels may lie further from one edge or both than is given, and one just inside the true gap may be missed."]}, "run_times": {"this_property": ["Our DFT code, r²SCAN single point (56 atoms, 3×3×3 k-mesh): 32 s on 4 vCPUs (AMD EPYC 9R05).", "Our DFT code, HSE06 single point (56 atoms, 8 k-points): 94 s on 32 vCPUs (AMD EPYC).", "Our DFT code, r²SCAN single point with band energies (56 atoms, 36 k-points, bands at 4 k-points): 30 s on 16 vCPUs (Intel Xeon).", "Our DFT code, r²SCAN DFPT Γ-point phonons, permittivity and Born charges with their ground state (56 atoms, 3×3×3 k-mesh, further k-points of its own for the field's response): 15 min on 16 vCPUs (Intel Xeon).", "pydefect, finite-size charge corrections, 15 runs: 2 to 4 s each on 4 vCPUs (AMD EPYC), summing to 38 s.", "Its runs, timed or not, include those on the perfect crystal, and the semilocal search for the defect's structures."]}}